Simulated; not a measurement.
{"formula": "SrSc2F8", "space_group": "C2/m", "property": "lattice thermal conductivity", "of": {"temperature_K": 300}, "method": {"name": "the phonons' Boltzmann equation with three-phonon, four-phonon and isotope scattering, and wave-like tunnelling between branches, on forces from r²SCAN", "program": "The DFT code, phono3py 4.13 and FourPhonon 1.3, with our own scripts for the force constants", "known_error": "In our test of r²SCAN near 300 K on 7 crystals with such strongly damped phonons, it was typically a factor of 1.4 from the measured value, and mostly too low."}, "notes": ["The crystal is taken as perfectly ordered, and any mixing of its elements on one kind of site, as in a solid solution, would usually lower the conductivity, and greatly if their masses differ widely.", "The conductivity is a mean over directions, for the perfect lattice as it is at 0 K, whether or not that survives to this temperature.", "The force constants were fitted to the forces in 128 randomly displaced supercells, with Born charges found by perturbation theory with r²SCAN.", "The strongest bonds set the cubic forces' share, which says little of a loosely held atom.", "The carriers' medians are weighted by the heat that each mode carries, and that of the free path needn't be the product of the other two. These medians follow whichever modes still carry the heat, so more scattering can raise them.", "Branches are counted from the lowest at each wavevector.", "The phonons' mesh has 770 wavevectors, and a listed mode's share of the heat is that of all its equivalent wavevectors together. The modes nearest Γ also stand for the longer waves that the mesh misses, so their shares, and those of the lowest frequencies, depend on the mesh.", "Tunnelling between branches is in the conductivity, and is left out of the shares of the heat and of the medians.", "An element's sites are numbered in the order in which the structure lists them.", "Wavevectors q are in the reciprocal axes of the conventional cell. After ≡ comes the shortest equivalent one.", "The remaining notes are on the crystal's structure and ground state.", "The gap of a halide in r²SCAN is typically 25 to 35% too narrow, by our tests."], "caution": "Some of these results are doubtful; see the notes after them.", "structure": {"cell": {"a": 6.547, "b": 9.784, "c": 4.026, "beta": 100.07}, "sites": [["Sr", "2a", 0, 0, 0], ["Sc", "4h", 0, 0.3237, 0.5], ["F", "4g", 0, 0.2593, 0], ["F", "4i", 0.3928, 0, 0.2216], ["F", "8j", 0.1894, 0.1388, 0.5674]], "relaxed_in": "r²SCAN", "starting_structure": "a calculated one from the Alexandria database"}, "values": {"conductivity_W_per_m_K": 3.1, "conductivity_by_axis_W_per_m_K": {"a": 3.4, "b": 2.7, "c": 3.4}, "principal_conductivities_W_per_m_K": [2.7, 2.7, 3.9], "isotopically_pure_conductivity_W_per_m_K": 3.1, "conductivity_in_100_nm_grains_W_per_m_K": 2.8, "conductivity_by_axis_within_one_100_nm_grain_W_per_m_K": {"a": 3.1, "b": 2.4, "c": 3.1}, "frequency_below_which_heat_is_carried_in_100_nm_grains_cm-1": {"50%": 99, "90%": 310}, "percent_of_heat_by_the_lowest_three_branches_in_100_nm_grains": 53, "lattice_thermal_diffusivity_mm2_per_s": 1.0, "isochoric_heat_capacity_MJ_per_m3_K": 3.02, "heat_carriers": {"median_free_path_nm": 4.3, "median_speed_km_per_s": 2.8, "median_lifetime_ps": 1.6, "percent_of_heat_capacity_that_carries_half_the_heat": 2.4}, "frequency_below_which_heat_is_carried_cm-1": {"50%": 89, "90%": 300}, "percent_of_heat_by_frequency_cm-1": {"0 to 50": 23, "50 to 100": 33, "100 to 150": 13, "150 to 200": 9, "200 to 250": 6, "250 to 300": 7, "300 to 350": 4, "350 to 400": 3, "over 400": 3}, "percent_of_heat_by_branch": {"1": 17, "2": 23, "3": 17, "4": 4, "5": 4, "6": 3, "7 to 33": 31}, "modes_that_carry_the_most_heat": [{"branch": 3, "at": "q = (0, 1/5, 0)", "equivalent_wavevectors": 2, "frequency_cm-1": 48, "speed_km_per_s": 6.9, "lifetime_ps": 10, "percent_of_heat": 3.0}, {"branch": 3, "at": "q = (0, 0, 1/11)", "equivalent_wavevectors": 2, "frequency_cm-1": 49, "speed_km_per_s": 6.1, "lifetime_ps": 8.9, "percent_of_heat": 2.3}, {"branch": 3, "at": "q = (1/7, 0, 0)", "equivalent_wavevectors": 2, "frequency_cm-1": 51, "speed_km_per_s": 6.7, "lifetime_ps": 6.9, "percent_of_heat": 2.1}, {"branch": 3, "at": "q = (0, 1/5, 1/11)", "equivalent_wavevectors": 4, "frequency_cm-1": 64, "speed_km_per_s": 5.9, "lifetime_ps": 4.1, "percent_of_heat": 1.6}, {"branch": 2, "at": "q = (0, 1/5, 1/11)", "equivalent_wavevectors": 4, "frequency_cm-1": 38, "speed_km_per_s": 3.6, "lifetime_ps": 10, "percent_of_heat": 1.5}, {"branch": 2, "at": "q = (1/7, 1/5, 0)", "equivalent_wavevectors": 4, "frequency_cm-1": 43, "speed_km_per_s": 4.2, "lifetime_ps": 7.7, "percent_of_heat": 1.5}, {"branch": 2, "at": "q = (0, 1/5, 0)", "equivalent_wavevectors": 2, "frequency_cm-1": 23, "speed_km_per_s": 3.3, "lifetime_ps": 21, "percent_of_heat": 1.4}, {"branch": 2, "at": "q = (0, 0, 1/11)", "equivalent_wavevectors": 2, "frequency_cm-1": 28, "speed_km_per_s": 3.6, "lifetime_ps": 14, "percent_of_heat": 1.3}], "heat_capacity_weighted_anharmonic_linewidth_percent_of_frequency": 4.2, "cubic_forces_at_classical_thermal_displacements_percent_of_harmonic": 16, "four_phonon_percent_of_heat_carrying_phonons_scattering": 11, "tunnelling_percent_of_conductivity": 24}, "ground_state": {"method": "r²SCAN", "program": "dft", "energy_above_hull_meV_per_atom": 13, "magnetic_order": "none"}, "notes_on_the_results": {"notes": ["The direction of the lowest principal value lies along b.", "The conductivity would be 10% higher without four-phonon scattering, and unchanged in the relaxation-time approximation.", "Our own correction for the longest sound waves, which phono3py's mesh samples poorly, gives 8% of the conductivity.", "The grains' walls are taken to scatter every phonon. The conductivity in grains includes 0.75 W/(m K) of tunnelling, which was calculated again with the walls' scattering added to the modes' widths. The values by axis within one grain include tunnelling.", "Tunnelling isn't calculated again for the mean values without four-phonon scattering and with one isotope of each element, but is held at 0.74 W/(m K).", "By the fitted force constants, the lowest optical mode at Γ is 93 cm⁻¹, moving the atoms mostly along c, with 73% of its kinetic energy on Sr and 19% on F; and the lowest mode of the waves that double the cell, at q = (1, 0, 1/2) ≡ (0, 1, 1/2), is 64 cm⁻¹, with 88% of its kinetic energy on F (40% on F3 and 35% on F1) and 12% on Sr. A mode can be low because its atoms are heavy, so these shares needn't show which atom is held most loosely.", "At 300 K its phonons are strongly damped. Heat then also shifts their frequencies, which is left out, and can change the value by a third or more.", "A separate calculation of its harmonic spectrum, by frozen waves, found no imaginary mode at its own wavevectors."]}, "run_times": {"this_property": ["Drawing of randomly displaced supercells: 2 s on 4 vCPUs (AMD EPYC).", "r²SCAN single point, 96 runs: from 9 s (44 atoms, 4 k-points) to 26 s (44 atoms, 12 k-points) on 4 vCPUs (AMD EPYC), summing to 26 min.", "r²SCAN single point, 36 runs (55 atoms): from 7 s (9 k-points) to 13 s (12 k-points) on 16 vCPUs, summing to 5.7 min.", "r²SCAN DFPT permittivity and Born charges with their ground state (11 atoms, 80 k-points, further k-points of its own for the field's response): 9 s on 16 vCPUs (AMD EPYC).", "phono3py and FourPhonon, phonon Boltzmann transport with three-phonon scattering and randomly sampled four-phonon processes, after a fit of force constants to given forces (11 atoms, 770 three-phonon q-points): 5.5 min on 16 vCPUs (AMD EPYC).", "Together these used 4.8 vCPU-hours."]}}